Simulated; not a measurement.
{"formula": "ScAg", "space_group": "Pm-3m", "property": "relaxed structure and ground state", "method": {"name": "r²SCAN+D3", "program": "dft", "in_general": "The crystal is relaxed with density functional theory in a plane-wave PAW code, using r²SCAN+D3, with spin. That is r²SCAN, a meta-GGA functional, with the D3(BJ) correction for dispersion forces. DFT starts from a learned potential's guess (PET-MAD or PET-OMat) where that lies near the starting structure, and from the starting structure too where the guess goes far. A few collinear magnetic orders are tried wherever a moment survives, and the relaxation keeps the starting symmetry unless such an order lowers it. All this is at 0 K, for perfectly ordered crystals, without zero-point energy, spin–orbit coupling or a Hubbard U. D3 adds an attraction between pairs of atoms, whose strength goes by their elements and their numbers of neighbours. It is used with Becke–Johnson damping and without its three-body term. D4 has one, but its pair terms differ too, since they depend on charges and have other fitted numbers. In the binding between layers, chains or molecules, that difference outweighed the triples in about half of 38 crystals that we compared. For some elements the pairs' strength can change abruptly with the number of neighbours, which put steps of up to 75 meV per atom in the energies of their measured crystals as we scaled the cells. Such steps turned up with Cr, Mn, Fe, Co, Ni, Ge, Mo, Tc, Ru, Pd, In, Sn, W, Re, Tl and Pb, though seldom with some of them."}, "structure": {"cell": {"a": 3.391}, "sites": [["Sc", "1a", 0, 0, 0], ["Ag", "1b", 0.5, 0.5, 0.5]], "relaxed_in": "r²SCAN+D3", "starting_structure": "a measured one from the Crystallography Open Database", "before_relaxation": {"space_group": "Pm-3m", "cell": {"a": 3.412}, "sites": [["Sc", "1a", 0, 0, 0], ["Ag", "1b", 0.5, 0.5, 0.5]]}}, "values": {"volume_Å3_per_atom": 19.49, "density_g_per_cm3": 6.51, "formation_energy_eV_per_atom": -0.272, "band_gap_eV": 0.0, "magnetic_order": "none"}, "measured": ["Measured at an unlisted temperature: a = 3.412 Å (Transactions of the Metallurgical Society of AIME 224, 1082, 1962; COD 1509537). The relaxed volume is 1.8% smaller."], "notes_on_the_results": {"notes": ["Relaxed ScAg: space group Pm-3m, 2 atoms in the primitive cell, 19.49 Å³ per atom, 6.51 g/cm³", "Neighbours: Sc has 8 Ag at 2.94 Å and 6 Sc at 3.39 Å. Ag has 8 Sc at 2.94 Å and 6 Ag at 3.39 Å.", "Formation energy: −0.272 eV per atom, from hcp Sc (space group P6_3/mmc, ferromagnetic in r²SCAN+D3, unlike the real metal; the moments lower it by about 40 meV per atom) and fcc Ag (space group Fm-3m).", "Magnetism: no moments. No lower state came from starting with parallel or opposed spins.", "Band gap (r²SCAN+D3): none, so it is a metal. The density of states at the Fermi level, averaged over about 0.1 eV, is 0.67 per eV per atom."]}, "run_times": {"this_calculation": ["r²SCAN+D3 single point, 10 runs: from 3 s (2 atoms, 1,372 k-points, light settings) to 10 s (4 atoms, 686 k-points, spin-polarised, light settings) on 4 vCPUs, summing to 50 s.", "r²SCAN+D3 relaxation, 2 runs (2 atoms): 7 s (5,488 k-points, 4 steps) and 8 s (2,916 k-points, 5 steps) on 4 vCPUs (AMD EPYC).", "r²SCAN+D3 single point with band energies (2 atoms, 1,024 k-points, bands at 190 k-points): 5 s on 4 vCPUs (Intel Xeon).", "s-dftd3, D3 dispersion energies at several volumes (2 atoms): 1 s on 4 vCPUs (Intel Xeon).", "Together these used 4.7 vCPU-minutes."]}}